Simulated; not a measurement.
{"formula": "EuScGe2O7", "space_group": "C2", "property": "Bader charges", "method": {"name": "r²SCAN, with Bader's analysis of the density", "program": "our DFT code", "known_error": "In our tests on over 100 crystals, our DFT code's and VASP's mean charges of an element differed by 0.01 e in the median, and by about 0.3 e at most, in perchlorates, where our DFT code's match a calculation with all the electrons."}, "notes": ["A Bader charge is not an oxidation state: in a salt it's usually smaller, and in an alloy it also counts how the atoms share the space.", "Our own script averages the atoms' charges, and gives any maximum of the density on a bond between two like atoms of a non-metal or metalloid to those atoms.", "The remaining notes are on the crystal's structure and ground state.", "r²SCAN puts Eu's filled 4f levels too high, which narrows the gap of a compound of divalent Eu or closes it, and its volume can be 5% too small. It also binds trivalent Eu too weakly, by about 0.6 eV for each Eu atom beyond its usual error, in our test against measurement.", "Beside the open 4f shell of trivalent Ce, Eu or Yb, the gap in r²SCAN usually opens at the 4f levels, and was 4 to 8 times too narrow in our tests on five oxides.", "r²SCAN can choose the wrong magnetic order, or give one to a crystal that really has none."], "caution": "The crystal's structure or ground state is in some doubt; see the notes after the results.", "values": {"mean_charges_e": {"Eu": 2.17, "Sc": 2.17, "Ge": 2.49, "O": -1.33}, "mean_basin_volumes_Å3": {"Eu": 15.7, "Sc": 8.7, "Ge": 7.7, "O": 15.3}}, "structure": {"cell": {"a": 6.917, "b": 8.91, "c": 4.858, "beta": 101.21}, "sites": [["Eu", "2a", 0, 0, 0], ["Sc", "2a", 0, 0.6069, 0], ["Ge", "4c", 0.2245, 0.2898, 0.4151], ["O", "2b", 0, 0.2263, 0.5], ["O", "4c", 0.1066, 0.7961, 0.2686], ["O", "4c", 0.2069, 0.456, 0.2216], ["O", "4c", 0.2342, 0.6377, 0.7939]], "relaxed_in": "r²SCAN", "starting_structure": "a calculated one from the Alexandria database"}, "ground_state": {"method": "r²SCAN", "program": "our DFT code", "energy_above_hull_meV_per_atom": 13, "magnetic_order": "ferromagnetic", "kind_of_order_is_decided_in_this_method": false}, "notes_on_the_results": {"notes": ["The remaining notes are on the crystal's structure and ground state.", "Its Eu has a moment of about 6 μB, which marks it as trivalent, or nearly so. The real trivalent ion has no moment in its ground state, since its orbital moment, which is left out here, cancels its spin. r²SCAN also puts its one empty majority-spin 4f level at or just above the Fermi level, which closes any real gap or makes it far too narrow.", "The magnetic order is undecided, since the lowest states are too close to rank with confidence.", "The gap depends on the order: in r²SCAN and on the same k-points, another state, with opposed spins and no net moment, has a gap that is 0.07 eV wider."]}, "run_times": {"this_property": ["Our DFT code, r²SCAN single point with Bader charges (11 atoms, 288 k-points, spin-polarised): 64 s on 16 vCPUs (Intel Xeon)."]}}